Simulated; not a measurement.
{"formula": "BaZr(PO4)2", "space_group": "C2/m", "property": "surface energy and band edges", "of": {"face": "(0 0 1)", "termination": "half a plane of Ba, with O at 0.79 Å beneath it as cut"}, "method": {"name": "r²SCAN on a slab, with HSE06 for the band edges that are marked so", "program": "dft", "known_error": "In our tests on ten faces, ionisation energies were on average 0.4 eV off in HSE06 and 0.8 in r²SCAN, and up to 1.1 and 1.7 too low (MgO), and seven faces' affinities 0.3 and 0.4 eV off on average, and up to 0.9 and 1.2; the surface energy is untested."}, "notes": ["The band edges are the crystal's own, and leave out the face's states in the gap.", "The cut leaves half of one plane on each side, and a face that ends in a whole plane can have very different values.", "The cut breaks 21.9 Ba–O (2.82 to 3.19 Å) bonds per nm², for the two new faces together.", "The slab is bare and stoichiometric. A learned potential (PET-OMat) chose its cut and starting positions, from which r²SCAN relaxed it, with its middle held. A reconstruction may have been missed.", "The remaining notes are on the crystal's structure and ground state.", "The gap in r²SCAN is typically 20 to 30% too narrow, by our tests."], "structure": {"cell": {"a": 8.564, "b": 5.334, "c": 7.911, "beta": 93.41}, "sites": [["Ba", "2a", 0, 0, 0], ["Zr", "2c", 0, 0, 0.5], ["P", "4i", 0.3638, 0, 0.7209], ["O", "4i", 0.2287, 0, 0.5846], ["O", "4i", 0.3125, 0, 0.9003], ["O", "8j", 0.0351, 0.2645, 0.3093]], "relaxed_in": "r²SCAN", "starting_structure": "a calculated one from the Materials Project", "slab": {"atoms": 72, "thickness_A": 23.7, "surface_cell": {"a": 5.33, "b": 8.56, "gamma": 90.0}}}, "values": {"surface_energy_J_per_m2": 0.7, "ionisation_energy_eV": 4.67, "electron_affinity_eV": -0.3, "ionisation_energy_hse06_eV": 5.48, "electron_affinity_hse06_eV": -0.69, "filled_surface_states_above_valence_top_eV": 0.12, "tensile_surface_stress_averaged_over_directions_N_per_m": -0.9, "outer_atoms_move_out_from_slab_middle_A": {"Ba": -0.33}}, "ground_state": {"method": "r²SCAN", "program": "dft", "energy_above_hull_meV_per_atom": 0, "magnetic_order": "none"}, "notes_on_the_results": {"notes": ["The slab's lowest empty level lies 0.5 eV below the crystal's conduction band. It isn't counted as a state of the face, since it is bound by under 0.7 eV, if at all, and so probably spreads into the vacuum."]}, "run_times": {"this_property": ["The learned potential PET-OMat, first guess at the structure, which DFT may not use (12 atoms): 10 s on 4 vCPUs (Intel Xeon).", "The learned potential PET-OMat, screening and relaxations of candidate slabs, 4 runs (at most 128 atoms): from 2.4 min (1 face) to 11 min (13 faces) on 16 vCPUs (Intel Xeon), summing to 19 min.", "r²SCAN relaxation in a fixed cell, 6 runs (cell with vacuum): from 18 s (36 atoms, 9 k-points, 8 steps) to 45 s (72 atoms, 6 k-points, 7 steps) on 16 vCPUs (AMD EPYC), summing to 3.0 min.", "r²SCAN single point, 7 runs (cell with vacuum): from 15 s (48 atoms, 6 k-points) to 32 s (72 atoms, 8 k-points) on 16 vCPUs (AMD EPYC), summing to 2.5 min.", "r²SCAN single point, 5 runs: from 12 s (12 atoms, 72 k-points) to 33 s (48 atoms, 6 k-points, cell with vacuum) on 4 vCPUs (AMD EPYC), summing to 1.8 min.", "r²SCAN single point with band energies, 3 runs (cell with vacuum): from 53 s (60 atoms, 12 k-points, bands at 22 k-points) to 62 s (72 atoms, 8 k-points, bands at 18 k-points) on 16 vCPUs (AMD EPYC), summing to 2.9 min.", "r²SCAN single point with band energies, 2 runs (12 atoms, bands at 1 k-point): 8 s (30 k-points) and 9 s (48 k-points) on 4 vCPUs (AMD EPYC).", "HSE06 single point with band energies (12 atoms, 30 k-points, bands at 3 k-points): 16 s on 16 vCPUs (AMD EPYC).", "HSE06 single point, 3 runs (6 k-points, cell with vacuum): from 4.7 min (36 atoms) to 21 min (48 atoms) on 16 vCPUs (AMD EPYC), summing to 39 min.", "Together these used 18 vCPU-hours.", "These runs were for 3 cuts of its faces together."]}}